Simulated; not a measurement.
{"material": "amorphous In₂Ti₂O₇ on GaN", "family": "amorphous insulators on GaN and silicon carbide", "design": {"channel": "GaN", "host": "Ti", "guest": "In", "share": 0.5, "nitrogen": 0}, "what": "one periodic stack of amorphous In₂Ti₂O₇ and GaN(0001), with two interfaces", "formula": "Ga120In20Ti20H18N120O79", "method": "Quenched from the melt with the learned potential PET-MAD, and partly relaxed in r²SCAN with the channel's inner planes held. The barriers use this stack's line-up, HSE06 edges for the channel, and dielectric-dependent PBE0 edges for the vibrating glass. The channel is two mirrored halves, whose backs are capped with hydrogen and face each other across a gap.", "check_against_measurements": {"summary": "Barriers for holes were compared with 18 photoemission values from three groups, mostly of simple oxides on GaN. A change of insulator within one group's values was 0.63 eV off, against 1.03 eV for predicting no change, but among the metal oxides alone it was hardly better than predicting no change. Barriers for electrons failed the same check (1.6 eV off, no better than no change), and oxynitrides, the interface's own dipole and the other properties are unchecked.", "properties": {"barrier for holes": {"bar": "missed, with an error in a change of 0.63 eV, where 0.5 was allowed and predicting no change gives 1.03", "least_change_taken_as_resolved": "0.65 eV"}}, "failed": {"barrier for electrons": "an error in a change of 1.63 eV, against a bar of 0.50 and 1.60 for predicting no change"}}, "known_limit": "Against 12 measured cases on GaN and SiC, ten of this method's conduction edges were within about 0.8 eV, as often high as low. MgO's was about 3 eV too low, and that of an oxide of Al and Ti 1.5 eV too high. So a change in the barrier for electrons between insulators was no better than predicting none.", "caveats": ["By our own rule, a cell is partly crystallised if its cations' strongest Bragg peak is over half a perfect crystal's. Glassy ones have 0.15 to 0.4 of it, and some lie between.", "The hybrid's gaps of these glasses can miss those of real films by about 2 eV either way. Silica's is 9.9 eV against a measured 8.9 (Afanas'ev and Stesmans, 2000), and MgO's barriers on GaN are 2.3 eV for holes and 0.1 for electrons, against a measured 1.2 and 2.8 (Supardan and colleagues, 2019)."], "against_photoemission": "This very pair wasn't compared. In the check's TiO₂ on GaN, the insulator's conduction edge over the channel's valence edge is 0.53 eV above one group's measured value, and the barrier for holes is 0.34 eV above one group's measured value. This design may miss by another amount.", "quench_ps": 13.8, "partly_crystallised": false, "strongest_bragg_peak_of_the_cations": 0.376, "barriers_ev": {"electrons": 0.3, "holes": 0.951}, "r2scan_gap_at_one_k_point_ev": 1.766, "largest_force_left_ev_angstrom": 0.102, "structure_from_learned_potential": {"lattice_angstrom": [[9.567, 5.524, 0.0], [-9.567, 5.524, 0.0], [0.0, 0.0, 46.622]], "sites_fractional": [["Ga", 0.0061, 0.5035, 0.6028], ["Ga", 0.1695, 0.8342, 0.6007], ["Ga", 0.0005, 0.9993, 0.6012], ["Ga", 0.1683, 0.3341, 0.6011], ["Ga", 0.3349, 0.6682, 0.6001], ["Ga", 0.3367, 0.1673, 0.6011], ["Ga", 0.5027, 0.4985, 0.6018], ["Ga", 0.6735, 0.8345, 0.6009], ["Ga", 0.5006, 0.0031, 0.6003], ["Ga", 0.6674, 0.3339, 0.6022], ["Ga", 0.8377, 0.6682, 0.6024], ["Ga", 0.8364, 0.167, 0.6007], ["N", 0.1695, 0.6688, 0.5871], ["N", 0.3336, 0.0008, 0.5869], ["N", 0.1681, 0.1663, 0.588], ["N", 0.3367, 0.5012, 0.5879], ["N", 0.5055, 0.8355, 0.5882], ["N", 0.5013, 0.3334, 0.5873], ["N", 0.6695, 0.6658, 0.5883], ["N", 0.8359, 0.0003, 0.5869], ["N", 0.6699, 0.1688, 0.5881], ["N", 0.8369, 0.5007, 0.5893], ["N", 0.0023, 0.8337, 0.5877], ["N", 0.002, 0.3357, 0.5882], ["Ga", 0.1666, 0.6668, 0.5458], ["Ga", 0.3329, 0.0001, 0.5456], ["Ga", 0.1669, 0.1664, 0.5462], ["Ga", 0.334, 0.5, 0.5461], ["Ga", 0.501, 0.8337, 0.5461], ["Ga", 0.5001, 0.3333, 0.546], ["Ga", 0.6671, 0.6663, 0.5463], ["Ga", 0.8338, 0.9999, 0.5456], ["Ga", 0.6672, 0.1673, 0.5462], ["Ga", 0.834, 0.5002, 0.5469], ["Ga", 0.0001, 0.8333, 0.5461], ["Ga", 0.0004, 0.3341, 0.5463], ["N", 0.0, 0.5, 0.5324], ["N", 0.1667, 0.8333, 0.5324], ["N", 0.0, 0.0, 0.5324], ["N", 0.1667, 0.3333, 0.5324], ["N", 0.3333, 0.6667, 0.5324], ["N", 0.3333, 0.1667, 0.5324], ["N", 0.5, 0.5, 0.5324], ["N", 0.6667, 0.8333, 0.5324], ["N", 0.5, 0.0, 0.5324], ["N", 0.6667, 0.3333, 0.5324], ["N", 0.8333, 0.6667, 0.5324], ["N", 0.8333, 0.1667, 0.5324], ["Ga", 0.0, 0.5, 0.4904], ["Ga", 0.1667, 0.8333, 0.4904], ["Ga", 0.0, 0.0, 0.4904], ["Ga", 0.1667, 0.3333, 0.4904], ["Ga", 0.3333, 0.6667, 0.4904], ["Ga", 0.3333, 0.1667, 0.4904], ["Ga", 0.5, 0.5, 0.4904], ["Ga", 0.6667, 0.8333, 0.4904], ["Ga", 0.5, 0.0, 0.4904], ["Ga", 0.6667, 0.3333, 0.4904], ["Ga", 0.8333, 0.6667, 0.4904], ["Ga", 0.8333, 0.1667, 0.4904], ["N", 0.1667, 0.6667, 0.4767], ["N", 0.3333, 1.0, 0.4767], ["N", 0.1667, 0.1667, 0.4767], ["N", 0.3333, 0.5, 0.4767], ["N", 0.5, 0.8333, 0.4767], ["N", 0.5, 0.3333, 0.4767], ["N", 0.6667, 0.6667, 0.4767], ["N", 0.8333, 1.0, 0.4767], ["N", 0.6667, 0.1667, 0.4767], ["N", 0.8333, 0.5, 0.4767], ["N", 0.0, 0.8333, 0.4767], ["N", 1.0, 0.3333, 0.4767], ["Ga", 0.1667, 0.6667, 0.4347], ["Ga", 0.3333, 1.0, 0.4347], ["Ga", 0.1667, 0.1667, 0.4347], ["Ga", 0.3333, 0.5, 0.4347], ["Ga", 0.5, 0.8333, 0.4347], ["Ga", 0.5, 0.3333, 0.4347], ["Ga", 0.6667, 0.6667, 0.4347], ["Ga", 0.8333, 1.0, 0.4347], ["Ga", 0.6667, 0.1667, 0.4347], ["Ga", 0.8333, 0.5, 0.4347], ["Ga", 0.0, 0.8333, 0.4347], ["Ga", 1.0, 0.3333, 0.4347], ["N", 0.0, 0.5, 0.421], ["N", 0.1667, 0.8333, 0.421], ["N", 0.0, 0.0, 0.421], ["N", 0.1667, 0.3333, 0.421], ["N", 0.3333, 0.6667, 0.421], ["N", 0.3333, 0.1667, 0.421], ["N", 0.5, 0.5, 0.421], ["N", 0.6667, 0.8333, 0.421], ["N", 0.5, 0.0, 0.421], ["N", 0.6667, 0.3333, 0.421], ["N", 0.8333, 0.6667, 0.421], ["N", 0.8333, 0.1667, 0.421], ["Ga", 0.0, 0.5, 0.379], ["Ga", 0.1667, 0.8333, 0.379], ["Ga", 0.0, 0.0, 0.379], ["Ga", 0.1667, 0.3333, 0.379], ["Ga", 0.3333, 0.6667, 0.379], ["Ga", 0.3333, 0.1667, 0.379], ["Ga", 0.5, 0.5, 0.379], ["Ga", 0.6667, 0.8333, 0.379], ["Ga", 0.5, 0.0, 0.379], ["Ga", 0.6667, 0.3333, 0.379], ["Ga", 0.8333, 0.6667, 0.379], ["Ga", 0.8333, 0.1667, 0.379], ["N", 0.1667, 0.6667, 0.3653], ["N", 0.3333, 1.0, 0.3653], ["N", 0.1667, 0.1667, 0.3653], ["N", 0.3333, 0.5, 0.3653], ["N", 0.5, 0.8333, 0.3653], ["N", 0.5, 0.3333, 0.3653], ["N", 0.6667, 0.6667, 0.3653], ["N", 0.8333, 1.0, 0.3653], ["N", 0.6667, 0.1667, 0.3653], ["N", 0.8333, 0.5, 0.3653], ["N", 0.0, 0.8333, 0.3653], ["N", 1.0, 0.3333, 0.3653], ["H", 0.3333, 1.0, 0.3434], ["H", 0.1667, 0.1667, 0.3434], ["H", 0.3333, 0.5, 0.3434], ["H", 0.5, 0.8333, 0.3434], ["H", 0.6667, 0.6667, 0.3434], ["H", 0.6667, 0.1667, 0.3434], ["H", 0.8333, 0.5, 0.3434], ["H", 0.0, 0.8333, 0.3434], ["H", 1.0, 0.3333, 0.3434], ["Ga", 0.9975, 0.5039, 0.999], ["Ga", 0.1663, 0.8361, 0.0008], ["Ga", 0.0, 0.0045, 0.9995], ["Ga", 0.1659, 0.3346, 0.9993], ["Ga", 0.331, 0.6655, 0.9999], ["Ga", 0.3292, 0.1685, 0.0005], ["Ga", 0.4952, 0.5018, 0.9988], ["Ga", 0.6654, 0.8337, 0.0], ["Ga", 0.4968, 0.0037, 0.0003], ["Ga", 0.6658, 0.3362, 0.0014], ["Ga", 0.8302, 0.6655, 0.9991], ["Ga", 0.8288, 0.1675, 0.0011], ["N", 0.1647, 0.6681, 0.0138], ["N", 0.3314, 0.0029, 0.0147], ["N", 0.1643, 0.1691, 0.0145], ["N", 0.3301, 0.4999, 0.0144], ["N", 0.4978, 0.8358, 0.0128], ["N", 0.4975, 0.3354, 0.013], ["N", 0.6642, 0.6663, 0.0137], ["N", 0.8318, 0.0016, 0.0139], ["N", 0.6632, 0.1682, 0.0148], ["N", 0.8322, 0.5018, 0.0145], ["N", 0.9969, 0.8346, 0.0126], ["N", 0.9981, 0.336, 0.0124], ["Ga", 0.1665, 0.6666, 0.0554], ["Ga", 0.3333, 0.0005, 0.0559], ["Ga", 0.1663, 0.1671, 0.0557], ["Ga", 0.3331, 0.4998, 0.0555], ["Ga", 0.4997, 0.8336, 0.0551], ["Ga", 0.4996, 0.3339, 0.0552], ["Ga", 0.6663, 0.6662, 0.0552], ["Ga", 0.8333, 0.9999, 0.0555], ["Ga", 0.6661, 0.1667, 0.0561], ["Ga", 0.8338, 0.5006, 0.0557], ["Ga", 0.9993, 0.8334, 0.055], ["Ga", 0.0004, 0.3342, 0.0549], ["N", 0.0, 0.5, 0.0694], ["N", 0.1667, 0.8333, 0.0694], ["N", 0.0, 0.0, 0.0694], ["N", 0.1667, 0.3333, 0.0694], ["N", 0.3333, 0.6667, 0.0694], ["N", 0.3333, 0.1667, 0.0694], ["N", 0.5, 0.5, 0.0694], ["N", 0.6667, 0.8333, 0.0694], ["N", 0.5, 0.0, 0.0694], ["N", 0.6667, 0.3333, 0.0694], ["N", 0.8333, 0.6667, 0.0694], ["N", 0.8333, 0.1667, 0.0694], ["Ga", 0.0, 0.5, 0.1114], ["Ga", 0.1667, 0.8333, 0.1114], ["Ga", 0.0, 0.0, 0.1114], ["Ga", 0.1667, 0.3333, 0.1114], ["Ga", 0.3333, 0.6667, 0.1114], ["Ga", 0.3333, 0.1667, 0.1114], ["Ga", 0.5, 0.5, 0.1114], ["Ga", 0.6667, 0.8333, 0.1114], ["Ga", 0.5, 0.0, 0.1114], ["Ga", 0.6667, 0.3333, 0.1114], ["Ga", 0.8333, 0.6667, 0.1114], ["Ga", 0.8333, 0.1667, 0.1114], ["N", 0.1667, 0.6667, 0.1251], ["N", 0.3333, 1.0, 0.1251], ["N", 0.1667, 0.1667, 0.1251], ["N", 0.3333, 0.5, 0.1251], ["N", 0.5, 0.8333, 0.1251], ["N", 0.5, 0.3333, 0.1251], ["N", 0.6667, 0.6667, 0.1251], ["N", 0.8333, 1.0, 0.1251], ["N", 0.6667, 0.1667, 0.1251], ["N", 0.8333, 0.5, 0.1251], ["N", 0.0, 0.8333, 0.1251], ["N", 1.0, 0.3333, 0.1251], ["Ga", 0.1667, 0.6667, 0.1671], ["Ga", 0.3333, 1.0, 0.1671], ["Ga", 0.1667, 0.1667, 0.1671], ["Ga", 0.3333, 0.5, 0.1671], ["Ga", 0.5, 0.8333, 0.1671], ["Ga", 0.5, 0.3333, 0.1671], ["Ga", 0.6667, 0.6667, 0.1671], ["Ga", 0.8333, 1.0, 0.1671], ["Ga", 0.6667, 0.1667, 0.1671], ["Ga", 0.8333, 0.5, 0.1671], ["Ga", 0.0, 0.8333, 0.1671], ["Ga", 1.0, 0.3333, 0.1671], ["N", 0.0, 0.5, 0.1808], ["N", 0.1667, 0.8333, 0.1808], ["N", 0.0, 0.0, 0.1808], ["N", 0.1667, 0.3333, 0.1808], ["N", 0.3333, 0.6667, 0.1808], ["N", 0.3333, 0.1667, 0.1808], ["N", 0.5, 0.5, 0.1808], ["N", 0.6667, 0.8333, 0.1808], ["N", 0.5, 0.0, 0.1808], ["N", 0.6667, 0.3333, 0.1808], ["N", 0.8333, 0.6667, 0.1808], ["N", 0.8333, 0.1667, 0.1808], ["Ga", 0.0, 0.5, 0.2228], ["Ga", 0.1667, 0.8333, 0.2228], ["Ga", 0.0, 0.0, 0.2228], ["Ga", 0.1667, 0.3333, 0.2228], ["Ga", 0.3333, 0.6667, 0.2228], ["Ga", 0.3333, 0.1667, 0.2228], ["Ga", 0.5, 0.5, 0.2228], ["Ga", 0.6667, 0.8333, 0.2228], ["Ga", 0.5, 0.0, 0.2228], ["Ga", 0.6667, 0.3333, 0.2228], ["Ga", 0.8333, 0.6667, 0.2228], ["Ga", 0.8333, 0.1667, 0.2228], ["N", 0.1667, 0.6667, 0.2366], ["N", 0.3333, 1.0, 0.2366], ["N", 0.1667, 0.1667, 0.2366], ["N", 0.3333, 0.5, 0.2366], ["N", 0.5, 0.8333, 0.2366], ["N", 0.5, 0.3333, 0.2366], ["N", 0.6667, 0.6667, 0.2366], ["N", 0.8333, 1.0, 0.2366], ["N", 0.6667, 0.1667, 0.2366], ["N", 0.8333, 0.5, 0.2366], ["N", 0.0, 0.8333, 0.2366], ["N", 1.0, 0.3333, 0.2366], ["H", 0.3333, 1.0, 0.2584], ["H", 0.1667, 0.1667, 0.2584], ["H", 0.3333, 0.5, 0.2584], ["H", 0.5, 0.8333, 0.2584], ["H", 0.6667, 0.6667, 0.2584], ["H", 0.6667, 0.1667, 0.2584], ["H", 0.8333, 0.5, 0.2584], ["H", 0.0, 0.8333, 0.2584], ["H", 1.0, 0.3333, 0.2584], ["O", 0.9997, 0.3981, 0.8659], ["In", 0.5328, 0.8986, 0.7779], ["O", 0.6117, 0.7497, 0.7699], ["In", 0.5152, 0.0335, 0.8808], ["O", 0.4626, 0.2516, 0.8113], ["O", 0.8753, 0.8422, 0.69], ["O", 0.1921, 0.1057, 0.8166], ["O", 0.2934, 0.5728, 0.8506], ["O", 0.508, 0.4948, 0.6418], ["O", 0.8364, 0.5476, 0.8435], ["O", 0.3388, 0.8512, 0.6837], ["O", 0.4952, 0.3716, 0.8581], ["O", 0.9861, 0.2402, 0.8196], ["O", 0.9835, 0.8581, 0.8608], ["Ti", 0.8017, 0.8463, 0.8693], ["O", 0.7886, 0.1475, 0.9621], ["O", 0.1058, 0.5145, 0.8128], ["Ti", 0.3332, 0.9957, 0.6655], ["O", 0.0348, 0.6937, 0.6862], ["In", 0.4864, 0.3399, 0.9031], ["O", 0.2019, 0.529, 0.9127], ["O", 0.4669, 0.8659, 0.7356], ["O", 0.6784, 0.5011, 0.9141], ["O", 0.3039, 0.3299, 0.915], ["O", 0.6143, 0.5296, 0.8079], ["Ti", 0.332, 0.2833, 0.8326], ["In", 0.5707, 0.0575, 0.7129], ["O", 0.7272, 0.0069, 0.7949], ["O", 0.8439, 0.0275, 0.8644], ["Ti", 0.7985, 0.8579, 0.7791], ["O", 0.3397, 0.1591, 0.6411], ["O", 0.4678, 0.8384, 0.8678], ["In", 0.01, 0.074, 0.8354], ["O", 0.1959, 0.8523, 0.9616], ["O", 0.1904, 0.0435, 0.9145], ["O", 0.9707, 0.6137, 0.9074], ["Ti", 0.663, 0.1775, 0.9403], ["O", 0.6883, 0.3391, 0.9616], ["O", 0.7897, 0.8315, 0.9077], ["In", 0.8221, 0.9984, 0.9374], ["O", 0.509, 0.6747, 0.6864], ["O", 0.6422, 0.3317, 0.6408], ["O", 0.715, 0.3267, 0.8013], ["O", 0.6781, 0.8308, 0.961], ["O", 0.9914, 0.9953, 0.6411], ["O", 0.86, 0.8807, 0.8187], ["Ti", 0.6381, 0.4131, 0.8278], ["In", 0.3348, 0.4974, 0.6639], ["In", 0.7762, 0.1834, 0.8173], ["O", 0.4921, 0.0427, 0.961], ["O", 0.0481, 0.5337, 0.6413], ["In", 0.6845, 0.6611, 0.6699], ["O", 0.8102, 0.6359, 0.9599], ["O", 0.6265, 0.7132, 0.8578], ["O", 0.6785, 0.0547, 0.912], ["O", 0.4562, 0.0368, 0.7849], ["O", 0.7969, 0.3311, 0.9151], ["O", 0.2914, 0.8684, 0.9115], ["In", 0.9455, 0.7401, 0.8173], ["O", 0.9834, 0.1189, 0.6907], ["Ti", 0.5261, 0.3293, 0.6674], ["O", 0.1806, 0.3331, 0.6402], ["Ti", 0.1348, 0.3929, 0.8393], ["Ti", 0.0055, 0.8166, 0.6669], ["O", 0.1623, 0.9851, 0.6833], ["Ti", 0.8355, 0.0203, 0.6638], ["O", 0.8437, 0.1436, 0.6397], ["O", 0.3391, 0.3278, 0.6872], ["O", 0.6964, 0.1852, 0.8574], ["O", 0.6885, 0.8411, 0.6417], ["O", 0.1574, 0.1224, 0.7344], ["O", 0.4707, 0.9892, 0.639], ["Ti", 0.3105, 0.4955, 0.9353], ["In", 0.1692, 0.6748, 0.9355], ["O", 0.0062, 0.0363, 0.9607], ["Ti", 0.1474, 0.1738, 0.9338], ["In", 0.1635, 0.8938, 0.8822], ["Ti", 0.3192, 0.0146, 0.9403], ["O", 0.3035, 0.4039, 0.8118], ["O", 0.3361, 0.6707, 0.64], ["In", 0.4589, 0.5706, 0.7891], ["O", 0.3434, 0.025, 0.8579], ["O", 0.3095, 0.6387, 0.9612], ["In", 0.31, 0.0096, 0.8143], ["O", 0.4881, 0.3043, 0.753], ["O", 0.9948, 0.1621, 0.9138], ["Ti", 0.9669, 0.5483, 0.8712], ["O", 0.8755, 0.7494, 0.7763], ["O", 0.8759, 0.9712, 0.747], ["O", 0.6793, 0.9946, 0.6859], ["O", 0.9864, 0.5292, 0.9599], ["Ti", 0.4576, 0.6777, 0.8732], ["O", 0.126, 0.6932, 0.8598], ["O", 0.181, 0.2655, 0.8566], ["Ti", 0.1598, 0.6581, 0.6669], ["In", 0.3864, 0.6648, 0.7226], ["Ti", 0.5681, 0.2295, 0.7734], ["In", 0.1673, 0.1654, 0.6633], ["Ti", 0.9953, 0.0046, 0.7189], ["O", 0.8534, 0.6941, 0.6417], ["In", 0.8595, 0.209, 0.888], ["O", 0.16, 0.7971, 0.8094], ["O", 0.4792, 0.5132, 0.9601], ["O", 0.3606, 0.5015, 0.7481], ["Ti", 0.8237, 0.4943, 0.9367], ["O", 0.6554, 0.1804, 0.7471], ["O", 0.4749, 0.6193, 0.9092], ["In", 0.6533, 0.6592, 0.9363], ["O", 0.3002, 0.1487, 0.9612], ["O", 0.4744, 0.1462, 0.6876], ["O", 0.1676, 0.8336, 0.641], ["O", 0.3811, 0.7196, 0.7996], ["In", 0.5093, 0.8419, 0.6607], ["O", 0.4928, 0.158, 0.9141], ["O", 0.2214, 0.5646, 0.6921], ["In", 0.3344, 0.3132, 0.732], ["O", 0.6321, 0.4714, 0.6894], ["O", 0.1802, 0.333, 0.9596], ["Ti", 0.2312, 0.6781, 0.824]]}, "structure_after_r2scan": {"lattice_angstrom": [[9.567, 5.524, 0.0], [-9.567, 5.524, 0.0], [0.0, 0.0, 46.622]], "sites_fractional": [["Ga", 0.0045, 0.5021, 0.6032], ["Ga", 0.1681, 0.8334, 0.601], ["Ga", 0.9997, 0.9973, 0.6011], ["Ga", 0.1672, 0.3335, 0.6012], ["Ga", 0.3334, 0.6673, 0.6006], ["Ga", 0.3351, 0.1658, 0.6015], ["Ga", 0.5009, 0.4973, 0.6019], ["Ga", 0.6721, 0.8329, 0.6012], ["Ga", 0.4993, 0.0018, 0.6007], ["Ga", 0.666, 0.3324, 0.6027], ["Ga", 0.8354, 0.6655, 0.6014], ["Ga", 0.8362, 0.1641, 0.6021], ["N", 0.1682, 0.6681, 0.5874], ["N", 0.3328, 0.9999, 0.5872], ["N", 0.1675, 0.1658, 0.5882], ["N", 0.3354, 0.5008, 0.5881], ["N", 0.5039, 0.8347, 0.5885], ["N", 0.4999, 0.3318, 0.5877], ["N", 0.6675, 0.6643, 0.5882], ["N", 0.8351, 0.9984, 0.5871], ["N", 0.6697, 0.167, 0.5889], ["N", 0.8353, 0.498, 0.5891], ["N", 0.0014, 0.8319, 0.5876], ["N", 0.0001, 0.3339, 0.5887], ["Ga", 0.1665, 0.6668, 0.5459], ["Ga", 0.3329, 0.0, 0.5457], ["Ga", 0.1669, 0.1665, 0.5462], ["Ga", 0.3339, 0.5001, 0.5462], ["Ga", 0.5008, 0.8336, 0.5462], ["Ga", 0.5, 0.3332, 0.5461], ["Ga", 0.6667, 0.6662, 0.5462], ["Ga", 0.8336, 0.9999, 0.5458], ["Ga", 0.6675, 0.1672, 0.5466], ["Ga", 0.8338, 0.4995, 0.5468], ["Ga", 0.0002, 0.8332, 0.5459], ["Ga", 0.9999, 0.3337, 0.5465], ["N", 0.0, 0.5, 0.5324], ["N", 0.1667, 0.8333, 0.5324], ["N", 0.0, 0.0, 0.5324], ["N", 0.1667, 0.3333, 0.5324], ["N", 0.3333, 0.6667, 0.5324], ["N", 0.3333, 0.1667, 0.5324], ["N", 0.5, 0.5, 0.5324], ["N", 0.6667, 0.8333, 0.5324], ["N", 0.5, 0.0, 0.5324], ["N", 0.6667, 0.3333, 0.5324], ["N", 0.8333, 0.6667, 0.5324], ["N", 0.8333, 0.1667, 0.5324], ["Ga", 0.0, 0.5, 0.4904], ["Ga", 0.1667, 0.8333, 0.4904], ["Ga", 0.0, 0.0, 0.4904], ["Ga", 0.1667, 0.3333, 0.4904], ["Ga", 0.3333, 0.6667, 0.4904], ["Ga", 0.3333, 0.1667, 0.4904], ["Ga", 0.5, 0.5, 0.4904], ["Ga", 0.6667, 0.8333, 0.4904], ["Ga", 0.5, 0.0, 0.4904], ["Ga", 0.6667, 0.3333, 0.4904], ["Ga", 0.8333, 0.6667, 0.4904], ["Ga", 0.8333, 0.1667, 0.4904], ["N", 0.1667, 0.6667, 0.4767], ["N", 0.3333, 1.0, 0.4767], ["N", 0.1667, 0.1667, 0.4767], ["N", 0.3333, 0.5, 0.4767], ["N", 0.5, 0.8333, 0.4767], ["N", 0.5, 0.3333, 0.4767], ["N", 0.6667, 0.6667, 0.4767], ["N", 0.8333, 1.0, 0.4767], ["N", 0.6667, 0.1667, 0.4767], ["N", 0.8333, 0.5, 0.4767], ["N", 0.0, 0.8333, 0.4767], ["N", 1.0, 0.3333, 0.4767], ["Ga", 0.1667, 0.6667, 0.4347], ["Ga", 0.3333, 1.0, 0.4347], ["Ga", 0.1667, 0.1667, 0.4347], ["Ga", 0.3333, 0.5, 0.4347], ["Ga", 0.5, 0.8333, 0.4347], ["Ga", 0.5, 0.3333, 0.4347], ["Ga", 0.6667, 0.6667, 0.4347], ["Ga", 0.8333, 1.0, 0.4347], ["Ga", 0.6667, 0.1667, 0.4347], ["Ga", 0.8333, 0.5, 0.4347], ["Ga", 0.0, 0.8333, 0.4347], ["Ga", 1.0, 0.3333, 0.4347], ["N", 0.0, 0.5, 0.421], ["N", 0.1667, 0.8333, 0.421], ["N", 0.0, 0.0, 0.421], ["N", 0.1667, 0.3333, 0.421], ["N", 0.3333, 0.6667, 0.421], ["N", 0.3333, 0.1667, 0.421], ["N", 0.5, 0.5, 0.421], ["N", 0.6667, 0.8333, 0.421], ["N", 0.5, 0.0, 0.421], ["N", 0.6667, 0.3333, 0.421], ["N", 0.8333, 0.6667, 0.421], ["N", 0.8333, 0.1667, 0.421], ["Ga", 0.0, 0.5, 0.379], ["Ga", 0.1667, 0.8333, 0.379], ["Ga", 0.0, 0.0, 0.379], ["Ga", 0.1667, 0.3333, 0.379], ["Ga", 0.3333, 0.6667, 0.379], ["Ga", 0.3333, 0.1667, 0.379], ["Ga", 0.5, 0.5, 0.379], ["Ga", 0.6667, 0.8333, 0.379], ["Ga", 0.5, 0.0, 0.379], ["Ga", 0.6667, 0.3333, 0.379], ["Ga", 0.8333, 0.6667, 0.379], ["Ga", 0.8333, 0.1667, 0.379], ["N", 0.1667, 0.6667, 0.3653], ["N", 0.3333, 1.0, 0.3653], ["N", 0.1667, 0.1667, 0.3653], ["N", 0.3333, 0.5, 0.3653], ["N", 0.5, 0.8333, 0.3653], ["N", 0.5, 0.3333, 0.3653], ["N", 0.6667, 0.6667, 0.3653], ["N", 0.8333, 1.0, 0.3653], ["N", 0.6667, 0.1667, 0.3653], ["N", 0.8333, 0.5, 0.3653], ["N", 0.0, 0.8333, 0.3653], ["N", 1.0, 0.3333, 0.3653], ["H", 0.3333, 1.0, 0.3434], ["H", 0.1667, 0.1667, 0.3434], ["H", 0.3333, 0.5, 0.3434], ["H", 0.5, 0.8333, 0.3434], ["H", 0.6667, 0.6667, 0.3434], ["H", 0.6667, 0.1667, 0.3434], ["H", 0.8333, 0.5, 0.3434], ["H", 0.0, 0.8333, 0.3434], ["H", 1.0, 0.3333, 0.3434], ["Ga", 0.9984, 0.5026, 0.9995], ["Ga", 0.1678, 0.8349, 0.0008], ["Ga", 0.0015, 0.0035, 0.9998], ["Ga", 0.1672, 0.3333, 0.9993], ["Ga", 0.3321, 0.664, 1.0], ["Ga", 0.33, 0.1668, 0.0004], ["Ga", 0.4962, 0.501, 0.9989], ["Ga", 0.6663, 0.8321, 0.0002], ["Ga", 0.4983, 0.0029, 0.0002], ["Ga", 0.6672, 0.3345, 0.0012], ["Ga", 0.8308, 0.6638, 0.9993], ["Ga", 0.8294, 0.166, 0.001], ["N", 0.166, 0.6671, 0.0138], ["N", 0.3327, 0.0021, 0.0145], ["N", 0.1661, 0.1684, 0.0144], ["N", 0.3311, 0.4985, 0.0144], ["N", 0.499, 0.8349, 0.0127], ["N", 0.4988, 0.3342, 0.0127], ["N", 0.6652, 0.6649, 0.0137], ["N", 0.833, 0.0007, 0.0139], ["N", 0.6643, 0.1671, 0.0147], ["N", 0.8328, 0.5003, 0.0145], ["N", 0.9983, 0.8333, 0.0126], ["N", 0.9992, 0.3344, 0.0123], ["Ga", 0.1667, 0.6665, 0.0555], ["Ga", 0.3335, 0.0005, 0.0559], ["Ga", 0.1666, 0.1672, 0.0557], ["Ga", 0.3331, 0.4996, 0.0556], ["Ga", 0.4998, 0.8336, 0.0551], ["Ga", 0.4997, 0.3338, 0.0551], ["Ga", 0.6664, 0.666, 0.0553], ["Ga", 0.8334, 0.9999, 0.0556], ["Ga", 0.6662, 0.1666, 0.0561], ["Ga", 0.8336, 0.5004, 0.0558], ["Ga", 0.9994, 0.8332, 0.055], ["Ga", 0.0005, 0.3339, 0.055], ["N", 0.0, 0.5, 0.0694], ["N", 0.1667, 0.8333, 0.0694], ["N", 0.0, 0.0, 0.0694], ["N", 0.1667, 0.3333, 0.0694], ["N", 0.3333, 0.6667, 0.0694], ["N", 0.3333, 0.1667, 0.0694], ["N", 0.5, 0.5, 0.0694], ["N", 0.6667, 0.8333, 0.0694], ["N", 0.5, 0.0, 0.0694], ["N", 0.6667, 0.3333, 0.0694], ["N", 0.8333, 0.6667, 0.0694], ["N", 0.8333, 0.1667, 0.0694], ["Ga", 0.0, 0.5, 0.1114], ["Ga", 0.1667, 0.8333, 0.1114], ["Ga", 0.0, 0.0, 0.1114], ["Ga", 0.1667, 0.3333, 0.1114], ["Ga", 0.3333, 0.6667, 0.1114], ["Ga", 0.3333, 0.1667, 0.1114], ["Ga", 0.5, 0.5, 0.1114], ["Ga", 0.6667, 0.8333, 0.1114], ["Ga", 0.5, 0.0, 0.1114], ["Ga", 0.6667, 0.3333, 0.1114], ["Ga", 0.8333, 0.6667, 0.1114], ["Ga", 0.8333, 0.1667, 0.1114], ["N", 0.1667, 0.6667, 0.1251], ["N", 0.3333, 1.0, 0.1251], ["N", 0.1667, 0.1667, 0.1251], ["N", 0.3333, 0.5, 0.1251], ["N", 0.5, 0.8333, 0.1251], ["N", 0.5, 0.3333, 0.1251], ["N", 0.6667, 0.6667, 0.1251], ["N", 0.8333, 1.0, 0.1251], ["N", 0.6667, 0.1667, 0.1251], ["N", 0.8333, 0.5, 0.1251], ["N", 0.0, 0.8333, 0.1251], ["N", 1.0, 0.3333, 0.1251], ["Ga", 0.1667, 0.6667, 0.1671], ["Ga", 0.3333, 1.0, 0.1671], ["Ga", 0.1667, 0.1667, 0.1671], ["Ga", 0.3333, 0.5, 0.1671], ["Ga", 0.5, 0.8333, 0.1671], ["Ga", 0.5, 0.3333, 0.1671], ["Ga", 0.6667, 0.6667, 0.1671], ["Ga", 0.8333, 1.0, 0.1671], ["Ga", 0.6667, 0.1667, 0.1671], ["Ga", 0.8333, 0.5, 0.1671], ["Ga", 0.0, 0.8333, 0.1671], ["Ga", 1.0, 0.3333, 0.1671], ["N", 0.0, 0.5, 0.1808], ["N", 0.1667, 0.8333, 0.1808], ["N", 0.0, 0.0, 0.1808], ["N", 0.1667, 0.3333, 0.1808], ["N", 0.3333, 0.6667, 0.1808], ["N", 0.3333, 0.1667, 0.1808], ["N", 0.5, 0.5, 0.1808], ["N", 0.6667, 0.8333, 0.1808], ["N", 0.5, 0.0, 0.1808], ["N", 0.6667, 0.3333, 0.1808], ["N", 0.8333, 0.6667, 0.1808], ["N", 0.8333, 0.1667, 0.1808], ["Ga", 0.0, 0.5, 0.2228], ["Ga", 0.1667, 0.8333, 0.2228], ["Ga", 0.0, 0.0, 0.2228], ["Ga", 0.1667, 0.3333, 0.2228], ["Ga", 0.3333, 0.6667, 0.2228], ["Ga", 0.3333, 0.1667, 0.2228], ["Ga", 0.5, 0.5, 0.2228], ["Ga", 0.6667, 0.8333, 0.2228], ["Ga", 0.5, 0.0, 0.2228], ["Ga", 0.6667, 0.3333, 0.2228], ["Ga", 0.8333, 0.6667, 0.2228], ["Ga", 0.8333, 0.1667, 0.2228], ["N", 0.1667, 0.6667, 0.2366], ["N", 0.3333, 1.0, 0.2366], ["N", 0.1667, 0.1667, 0.2366], ["N", 0.3333, 0.5, 0.2366], ["N", 0.5, 0.8333, 0.2366], ["N", 0.5, 0.3333, 0.2366], ["N", 0.6667, 0.6667, 0.2366], ["N", 0.8333, 1.0, 0.2366], ["N", 0.6667, 0.1667, 0.2366], ["N", 0.8333, 0.5, 0.2366], ["N", 0.0, 0.8333, 0.2366], ["N", 1.0, 0.3333, 0.2366], ["H", 0.3333, 1.0, 0.2584], ["H", 0.1667, 0.1667, 0.2584], ["H", 0.3333, 0.5, 0.2584], ["H", 0.5, 0.8333, 0.2584], ["H", 0.6667, 0.6667, 0.2584], ["H", 0.6667, 0.1667, 0.2584], ["H", 0.8333, 0.5, 0.2584], ["H", 0.0, 0.8333, 0.2584], ["H", 1.0, 0.3333, 0.2584], ["O", 0.004, 0.3868, 0.8661], ["In", 0.5746, 0.9003, 0.7801], ["O", 0.6356, 0.7374, 0.7705], ["In", 0.5143, 0.0244, 0.8802], ["O", 0.4642, 0.2444, 0.8111], ["O", 0.8607, 0.8371, 0.6856], ["O", 0.1828, 0.0959, 0.8172], ["O", 0.3123, 0.5653, 0.8525], ["O", 0.5023, 0.4915, 0.6419], ["O", 0.8333, 0.5197, 0.8459], ["O", 0.3366, 0.8503, 0.685], ["O", 0.4937, 0.3603, 0.8582], ["O", 0.0008, 0.2553, 0.817], ["O", 0.9744, 0.8194, 0.8606], ["Ti", 0.8211, 0.8433, 0.8705], ["O", 0.7893, 0.1432, 0.9619], ["O", 0.1362, 0.5308, 0.8146], ["Ti", 0.3331, 0.9927, 0.6656], ["O", 0.0286, 0.6937, 0.6857], ["In", 0.4895, 0.3336, 0.903], ["O", 0.2005, 0.5217, 0.9135], ["O", 0.4832, 0.8652, 0.7385], ["O", 0.6804, 0.4977, 0.9143], ["O", 0.309, 0.327, 0.9156], ["O", 0.6157, 0.5288, 0.8097], ["Ti", 0.3209, 0.2691, 0.8334], ["In", 0.5674, 0.0522, 0.7145], ["O", 0.766, 0.0291, 0.7976], ["O", 0.872, 0.021, 0.8596], ["Ti", 0.8181, 0.7649, 0.7735], ["O", 0.3341, 0.1533, 0.6419], ["O", 0.4524, 0.8295, 0.8627], ["In", 0.9694, 0.056, 0.818], ["O", 0.2002, 0.8492, 0.9616], ["O", 0.1929, 0.0377, 0.9143], ["O", 0.9752, 0.6091, 0.9087], ["Ti", 0.6678, 0.1758, 0.9392], ["O", 0.6911, 0.3334, 0.9614], ["O", 0.8007, 0.8335, 0.9084], ["In", 0.8259, 0.9963, 0.9383], ["O", 0.5034, 0.6703, 0.6871], ["O", 0.6365, 0.3272, 0.6412], ["O", 0.7195, 0.3319, 0.8005], ["O", 0.6814, 0.8272, 0.9613], ["O", 0.9974, 0.9881, 0.6408], ["O", 0.8941, 0.8522, 0.8078], ["Ti", 0.6335, 0.4055, 0.8286], ["In", 0.3292, 0.4961, 0.6646], ["In", 0.7904, 0.2053, 0.8173], ["O", 0.4951, 0.0397, 0.9608], ["O", 0.045, 0.5327, 0.6417], ["In", 0.6754, 0.653, 0.6692], ["O", 0.8106, 0.6305, 0.9601], ["O", 0.6425, 0.722, 0.8578], ["O", 0.6815, 0.0471, 0.9109], ["O", 0.4841, 0.0339, 0.7886], ["O", 0.8006, 0.3263, 0.9146], ["O", 0.2962, 0.8661, 0.9111], ["In", 0.9688, 0.7076, 0.8203], ["O", 0.982, 0.1075, 0.6917], ["Ti", 0.5203, 0.3237, 0.6679], ["O", 0.1774, 0.3329, 0.6404], ["Ti", 0.1471, 0.3921, 0.8401], ["Ti", 0.9938, 0.8113, 0.6649], ["O", 0.1501, 0.9805, 0.6865], ["Ti", 0.832, 0.0087, 0.666], ["O", 0.8468, 0.1328, 0.6406], ["O", 0.3357, 0.3243, 0.687], ["O", 0.7012, 0.174, 0.8574], ["O", 0.6827, 0.8342, 0.6417], ["O", 0.1625, 0.1375, 0.7363], ["O", 0.4674, 0.9868, 0.6398], ["Ti", 0.3121, 0.4909, 0.9357], ["In", 0.172, 0.6716, 0.9357], ["O", 0.0108, 0.0342, 0.9609], ["Ti", 0.1512, 0.1684, 0.9337], ["In", 0.1654, 0.8897, 0.8817], ["Ti", 0.3246, 0.0107, 0.9404], ["O", 0.3034, 0.3936, 0.8112], ["O", 0.3324, 0.6708, 0.6406], ["In", 0.4631, 0.5681, 0.7905], ["O", 0.3447, 0.0272, 0.8582], ["O", 0.3113, 0.6354, 0.9613], ["In", 0.3205, 0.0136, 0.814], ["O", 0.4859, 0.2847, 0.7522], ["O", 0.9969, 0.1553, 0.9137], ["Ti", 0.9691, 0.5338, 0.8734], ["O", 0.8731, 0.6428, 0.7795], ["O", 0.9196, 0.8862, 0.7444], ["O", 0.6757, 0.9901, 0.6867], ["O", 0.9875, 0.5254, 0.9603], ["Ti", 0.4729, 0.683, 0.8728], ["O", 0.1262, 0.6804, 0.8607], ["O", 0.1923, 0.2727, 0.8579], ["Ti", 0.1539, 0.6561, 0.6677], ["In", 0.3846, 0.6657, 0.7238], ["Ti", 0.5747, 0.2217, 0.774], ["In", 0.1625, 0.1644, 0.663], ["Ti", 0.0312, 0.0009, 0.717], ["O", 0.8469, 0.6832, 0.6408], ["In", 0.8644, 0.1924, 0.8864], ["O", 0.1865, 0.7995, 0.8113], ["O", 0.4812, 0.512, 0.96], ["O", 0.3693, 0.5048, 0.7485], ["Ti", 0.8266, 0.4901, 0.9372], ["O", 0.667, 0.1757, 0.7478], ["O", 0.4801, 0.6267, 0.9092], ["In", 0.6564, 0.6566, 0.9362], ["O", 0.3026, 0.1443, 0.9608], ["O", 0.4689, 0.1412, 0.6885], ["O", 0.1666, 0.8367, 0.6416], ["O", 0.4123, 0.726, 0.8017], ["In", 0.5073, 0.8382, 0.6614], ["O", 0.4974, 0.1526, 0.9138], ["O", 0.2183, 0.5665, 0.6932], ["In", 0.348, 0.3214, 0.732], ["O", 0.6237, 0.4656, 0.6902], ["O", 0.1832, 0.3291, 0.9597], ["Ti", 0.2647, 0.6894, 0.8277]]}, "definitions": "The barrier for holes is the channel's valence edge less the insulator's, and that for electrons is the insulator's conduction edge less the channel's. By our own rule, the glass's valence edge passes over one filled level for every 20 anions, which in oxides usually puts it 0.2 to 0.7 eV under the highest, and with nitrogen can put it further. Its conduction edge passes over up to as many empty levels that are spread over fewer than ten atoms.", "run_times": ["r²SCAN and HSE06 on the channel's crystal (4 atoms): 11 s on 16 vCPUs (Intel Xeon).", "melt, quench and vibrations of the glass with PET-MAD, 6 runs (110 atoms): 2,303 to 4,123 s each on 4 vCPUs (AMD EPYC).", "r²SCAN relaxation of the glass in the DFT code, 6 runs (110 atoms): 194 to 642 s each on 16 vCPUs (AMD EPYC).", "levels of the glass in the DFT code, once with HSE06 and twice with dielectric-dependent PBE0, 6 runs (110 atoms): 297 to 494 s each on 16 vCPUs (AMD EPYC).", "melt and quench of the insulator on the channel with PET-MAD, 10 runs (287 atoms): 981 to 1,920 s each on 16 vCPUs (AMD EPYC, Intel Xeon).", "r²SCAN relaxation of the stack in the DFT code, 10 runs (377 atoms): 489 to 1,010 s each on 16 vCPUs (Intel Xeon)."]}